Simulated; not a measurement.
{"formula": "MgCoNiGa", "space_group": "F-43m", "property": "relaxed structure and formation energy", "method": {"name": "r²SCAN", "program": "dft", "known_error": "On magnetic metals in our tests, it missed measured formation enthalpies by 0.08 eV per atom and volumes by 2% on average. Its competing phases and elements may have used any of our builds. Put on one zero, their energies agreed within 0.13 meV per atom in nine of ten, but about one magnetic run in fifty ended in another state."}, "notes": ["A learned potential took the relaxation's first steps, and DFT finished it. No distortion of lower symmetry was looked for, except any that an order of spins or orbitals brings, so the crystal may be unstable against one.", "The hull is built from a list of measured and predicted phases of these elements, in the same method. Most of those were relaxed by a learned potential and then loosely by DFT, which in a few left the potential's cell as it was.", "In our tests the cohesive energies of 22 transition metals missed by 0.4 eV per atom on average, and a compound carries its elements' errors in proportion.", "The states at the Fermi level are averaged over about 0.1 eV.", "Our list of phases has no other structure of this formula, so none was compared.", "r²SCAN puts the magnetic metals Cr, Fe and Co too low in energy beside many of their compounds, so one that has been made can seem unstable, most of all where that element is among its competing phases. In our tests, the formation energies of CoSb, Co₂P, Zr₂Co, HfCo₂, FeGe, FeSi and Cr₃Si lay about 0.1 to 0.2 eV per atom above measured ones, but those of Pt's alloys with Cr or Fe (CrPt₃, FePt, FePt₃ and Fe₃Pt) lay about as far below.", "r²SCAN can give a metal moments that are too large, or that the real one lacks, and can choose the wrong order."], "structure": {"cell": {"a": 5.863}, "sites": [["Mg", "4a", 0, 0, 0], ["Co", "4c", 0.25, 0.25, 0.25], ["Ni", "4d", 0.75, 0.75, 0.75], ["Ga", "4b", 0.5, 0.5, 0.5]], "relaxed_in": "r²SCAN", "before_relaxation": {"source": "a calculated one from the Open Quantum Materials Database", "space_group": "F-43m", "cell": {"a": 5.876}, "sites": [["Mg", "4a", 0, 0, 0], ["Co", "4c", 0.25, 0.25, 0.25], ["Ni", "4d", 0.75, 0.75, 0.75], ["Ga", "4b", 0.5, 0.5, 0.5]]}}, "values": {"formation_energy_eV_per_atom": -0.193, "energy_above_hull_meV_per_atom": 94, "cohesive_energy_eV_per_atom": 3.68, "band_gap_eV": 0.0, "states_at_fermi_level_per_eV_per_atom": 0.29, "unenhanced_sommerfeld_coefficient_mJ_per_K2_per_mol_of_atoms": 0.69, "density_g_per_cm3": 6.98, "volume_Å3_per_atom": 12.59, "magnetic_order": "antiferromagnetic", "kind_of_order_is_decided_in_this_method": true, "net_moment_μB_per_formula_unit": 0.0, "dimensions_of_bonding": 3, "is_polar": false, "nearest_neighbours_Å": {"Co–Ga": 2.54, "Mg–Co": 2.54, "Mg–Ni": 2.54}, "neighbours": {"Mg": "4 Co at 2.54 Å, 4 Ni at 2.54 Å and 6 Ga at 2.93 Å", "Co": "4 Mg at 2.54 Å, 4 Ga at 2.54 Å and 6 Ni at 2.93 Å", "Ni": "4 Mg at 2.54 Å, 4 Ga at 2.54 Å and 6 Co at 2.93 Å", "Ga": "4 Co at 2.54 Å, 4 Ni at 2.54 Å and 6 Mg at 2.93 Å"}, "lowest_mixture_of_other_formulas": [{"formula": "MgNiGa", "space_group": "Cmcm", "share_of_atoms": 0.75, "formation_energy_eV_per_atom": -0.383, "structure_is_from": "our own calculations"}, {"formula": "Co", "share_of_atoms": 0.25}], "energy_above_that_mixture_meV_per_atom": 94}, "notes_on_the_results": {"notes": ["The formation energy is relative to hcp Mg, ferromagnetic fcc Co (lower in r²SCAN than its usual form), ferromagnetic fcc Ni and α-Ga.", "Its electrons could fill whole bands, but these overlap the next by at least 1.68 eV."]}, "run_times": {"relaxation_and_ground_state": ["The learned potential PET-OMat, first guess at the structure, which DFT may not use (4 atoms): 8 s on 4 vCPUs (Intel Xeon).", "r²SCAN single point, 8 runs: from 5 s (4 atoms, 9×9×9 k-mesh, light settings) to 47 s (16 atoms, 216 k-points, spin-polarised, light settings) on 4 vCPUs (AMD EPYC), summing to 2.4 min.", "r²SCAN single point (16 atoms, 432 k-points, spin-polarised): 26 s on 16 vCPUs (AMD EPYC).", "r²SCAN relaxation (4 atoms, 9×9×9 k-mesh, spin-polarised, 5 steps): 14 s on 4 vCPUs (AMD EPYC).", "r²SCAN relaxation, 2 runs (spin-polarised, 5 steps): 14 s (4 atoms, 16×16×16 k-mesh) and 27 s (16 atoms, 200 k-points) on 16 vCPUs (AMD EPYC).", "r²SCAN single point with band energies (8 atoms, 864 k-points, bands at 207 k-points, spin-polarised): 24 s on 16 vCPUs (AMD EPYC).", "Together these used 35 vCPU-minutes."]}}